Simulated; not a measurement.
{"formula": "ZnNiTiO4", "space_group": "Imma", "property": "magnetic ordering temperature, exchange couplings and magnons", "method": {"name": "r²SCAN+U (U = 2.4 eV on Ni and 1.4 eV on Ti) fit to collinear orders' energies, with a classical Monte Carlo", "program": "The DFT code and UppASD 6.0.2", "known_error": "On oxides and fluorides with a U it was mostly too low, and came within a quarter of the measured ordering temperature for 7 of 9 in our first test but only 1 of 11 in a second, where it gave 0.1 to 2 times the measured one, and it was far too high for a ferromagnetic iodide."}, "notes": ["The couplings are from the energies of collinear orders, with the relaxed crystal held. 15 runs were made, in cells of up to 28 atoms. The k-meshes have 32 to 64 points.", "The magnons are from linear spin-wave theory without anisotropy.", "The Curie–Weiss temperature is much rougher than an ordering temperature, and can have the wrong sign where couplings compete.", "A coupling's neighbours are the number of such pairs that an atom of its first site has, on average.", "With the same couplings, quantum spins S would have mean-field and Curie–Weiss temperatures (S + 1)/S times as large as these classical ones.", "With a U the couplings and magnons may still be too strong. Classical spins order too low, which can hide that in the temperature.", "The remaining notes are on the crystal's structure and ground state.", "In our tests on oxides of divalent Mn or Ni, the gap in r²SCAN with a U was mostly too narrow, by up to 1.8 eV.", "r²SCAN+U can choose the wrong magnetic order, or give one to a crystal that really has none."], "structure": {"cell": {"a": 5.895, "b": 5.98, "c": 8.424}, "sites": [["Zn", "4e", 0, 0.25, 0.6353], ["Ni", "4c", 0.25, 0.25, 0.25], ["Ti", "4a", 0, 0, 0], ["O", "8h", 0, 0.0142, 0.2296], ["O", "8i", 0.224, 0.25, 0.0005]], "relaxed_in": "r²SCAN+U (U = 2.4 eV on Ni and 1.4 eV on Ti)", "starting_structure": "a calculated one from the Alexandria database"}, "values": {"neel_temperature_K": 24, "mean_field_temperature_K": 36, "curie_weiss_temperature_K": 1.6, "model_keeps_the_order": true, "magnon_bandwidth_meV": 16, "fastest_magnon_speed_km_per_s": 2.9, "slowest_magnon_speed_km_per_s": 1.6, "mean_spins_with_what_they_induce_μB": {"Ni": 2.0}, "chief_couplings": [{"pair": "Ni–Ni", "distance_Å": 2.95, "neighbours": 2, "spins": "parallel", "J_meV": 2.95}, {"pair": "Ni–Ni", "distance_Å": 5.17, "neighbours": 4, "spins": "opposed", "J_meV": 0.08}, {"pair": "Ni–Ni", "distance_Å": 5.89, "neighbours": 2, "spins": "parallel", "J_meV": -0.28}, {"pair": "Ni–Ni", "distance_Å": 5.95, "neighbours": 4, "spins": "opposed", "J_meV": -0.97}, {"pair": "Ni–Ni", "distance_Å": 5.95, "neighbours": 4, "spins": "opposed", "J_meV": -0.23}, {"pair": "Ni–Ni", "distance_Å": 5.98, "neighbours": 2, "spins": "parallel", "J_meV": -0.11}, {"pair": "Ni–Ni", "distance_Å": 6.67, "neighbours": 4, "spins": "parallel", "J_meV": -0.05}]}, "ground_state": {"method": "r²SCAN+U", "program": "dft", "energy_above_hull_meV_per_atom": 18, "magnetic_order": "antiferromagnetic"}, "notes_on_the_results": {"notes": ["They are fitted to E = −Σ J e·e over pairs of unit vectors, so a positive J favours parallel spins. There are 7 couplings, out to 6.7 Å, which take in those of longer bonds. The fit misses the energies by 0.01 meV per spin, where those energies span 11 meV per spin.", "All of one atom's couplings add up to: Ni +9.43 meV. In such a sum each counts as positive where it favours this order. In the model, parallel spins lie 4.5 meV per spin above this order, with the structure held.", "In the model this order is stable against every small turn, so no spiral, canting or other order lies lower.", "The remaining notes are on the crystal's structure and ground state.", "The crystal lies 18 meV per atom above another structure of this formula, one built by analogy with a form of ZnNiGeO₄, in space group P4_122."]}, "run_times": {"this_property": ["r²SCAN+U single point, 5 runs (spin-polarised): from 16 s (14 atoms, 4×4×4 k-mesh) to 34 s (28 atoms, 36 k-points) on 4 vCPUs (AMD EPYC), summing to 2.2 min.", "r²SCAN+U single point, 10 runs (28 atoms, 32 k-points, spin-polarised): 11 to 22 s each on 16 vCPUs (AMD EPYC), summing to 2.5 min.", "UppASD, classical Heisenberg Monte Carlo temperature scan with the model's ground state and spin waves (4 spins and 44 couplings per cell, supercells of some thousands of spins): 22 s on 16 vCPUs (AMD EPYC).", "Together these used 55 vCPU-minutes."]}}